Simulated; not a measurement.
{"material": "Rh(111) on LaInO₃(010) (orthorhombic perovskite structure)", "family": "metal films on oxides and halides", "design": {"metal": "Rh(111)", "substrate": "LaInO3(010)"}, "interface": "Rh(111) on LaInO₃(010) (orthorhombic perovskite structure)", "metal_structure": "fcc", "model": "A clean film on a clean face, at 0 K. It is strained to a common cell with at least six of its atoms to a layer, and never to a smaller one or a multiple of that, even where the two lattices match, so it usually meets the face at many different sites. The work of adhesion is the work to part them, or twice the metal's surface energy if that is less. The contact angle follows from it by the Young–Dupré equation.", "method": "r²SCAN+rVV10 with PAW at 450 eV, in the DFT code. The learned potential PET-MAD searched for the face's reconstruction and the film's placing, and DFT relaxed the lowest that it found, with the ceramic's lower half held and the film's outer layers rigid. There is no dipole correction. The ceramic's surface energy is that of the lowest reconstruction that PET-MAD found in short searches of the face's smallest cell and of larger ones, by r²SCAN+rVV10, with its own PAW datasets and a smooth cutoff centred on 540 eV. It was relaxed on the slab's top, and the underside's share was taken off, so that the value is for a slab with it on both faces. A longer search might lower it. Each material's crystal, the ceramic's surface energy, the metal's and an insulator's band edges were calculated once beforehand, and aren't among this design's timed runs. The crystals and edges are from the DFT code, and a surface energy whose method isn't given above is from the DFT code.", "check_against_measurements": {"summary": "The work of adhesion was compared with published wetting, mostly read at second hand (Harding 1970, Ogino 1973, Li 1992, Gladkikh 2015, and others). Nearly all is of liquid drops, whose works were divided by 0.78, the median ratio of the liquids' measured tensions to the calculated surface energies. On 46 pairs, changes were 0.73 J/m² off, against 0.84 for predicting none, but changes of substrate alone were no better than predicting none, and Fe, Co and Ni on silica came out about 1 J/m² too low. So the least change is supported only for a change of metal. A single contact angle, fitted to all pairs, does better, at 0.60. Pairs that reacted in the laboratory were left out, though some are allowed here, such as Ti on MgO. The angle was not scored, and the height and the barrier are unchecked. Three pairs that were found later, on Y₂O₃ and BaTiO₃, were missed by 0.4 to 0.6 J/m², and leave those figures nearly as they are. Only 16 of the listed crystals were compared, so the rest are unchecked, as are films of Sb, Bi and compounds.", "properties": {"work of adhesion": {"bar": "missed, with an error in a change of 0.73 J/m² where at most 0.45 was allowed, and 73% of signs right where 80% were needed", "least_change_taken_as_resolved": "0.8 J/m²"}}, "failed": {"a work of adhesion's change between two substrates": "an error in a change of 0.68 J/m², against a bar of 0.45 and 0.60 for predicting no change"}}, "warnings": ["This face is polar, so half of its outermost plane was moved to the slab's other side. A real one may be compensated otherwise."], "caution": "Some of these results are doubtful; see the notes after them.", "work_of_adhesion_J_per_m2": null, "work_to_part_J_per_m2": null, "work_to_part_before_sides_relax_J_per_m2": null, "work_to_part_by_PET_MAD_J_per_m2": null, "given_back_as_sides_relax_J_per_m2": null, "contact_angle_degrees": null, "metal_surface_energy_J_per_m2": 2.67, "ceramic_surface_energy_mean_of_both_faces_J_per_m2": 1.62, "first_layer_above_highest_ceramic_atom_angstrom": 1.75, "first_layer_to_nearest_ceramic_atom": {"Rh–In": {"least_angstrom": 2.43, "mean_angstrom": 3.03, "film_atoms": 16, "film_atoms_near_the_least": 6, "near_means_within_angstrom": 0.35}, "Rh–O": {"least_angstrom": 1.97, "mean_angstrom": 2.76, "film_atoms": 16, "film_atoms_near_the_least": 7, "near_means_within_angstrom": 0.35}, "Rh–La": {"least_angstrom": 3.57, "mean_angstrom": 4.06, "film_atoms": 16, "film_atoms_near_the_least": 5, "near_means_within_angstrom": 0.35}}, "in_the_top_angstrom_of_a_cell_of_the_bare_face": "1 In and 2 O, for the reconstruction under the film", "area_angstrom2": 101.8, "film_principal_strains": [0.0673, -0.0407], "angle_as_laid_between_film_shortest_in_plane_bond_and_face_shortest_repeat_degrees": 0.0, "k_mesh": [5, 2, 1], "electron_barrier_with_HSE06_edges_eV": 2.11, "ceramic_HSE06_gap_on_its_mesh_eV": 4.39, "barrier_range_over_the_middle_atoms_eV": 0.6, "barrier_definition": "The bulk's HSE06 conduction edge, lined up on the electrostatic potential at the slab's middle atoms, less the slab's r²SCAN+rVV10 Fermi level. The range is the span of those atoms' line-ups. That span is between single sites of a thin, relaxed slab, and isn't the mean's error. In 173 test designs the innermost atoms alone moved the mean by at most about 0.25 eV.", "bulk_HSE06_and_r2SCAN_edges_seconds_on_16_CPUs": 162, "crystals": ["LaInO₃ is indexed in Pnma, with a = 5.934 Å, b = 8.219 Å, c = 5.718 Å, as DFT relaxed it. It started from the Crystallography Open Database's entry 2013696, which PET-MAD relaxed first."], "structure_relaxed_by_PET_MAD": {"cell_angstrom": [[5.718, 0.0, 0.0], [0.0, 17.803, 0.0], [0.0, 0.0, 27.715]], "elements": ["In", "In", "In", "O", "O", "O", "O", "O", "O", "La", "La", "La", "La", "La", "La", "O", "O", "O", "O", "O", "O", "O", "O", "O", "O", "O", "O", "In", "In", "In", "In", "In", "In", "O", "O", "O", "O", "O", "O", "La", "La", "La", "La", "La", "La", "O", "O", "O", "O", "O", "O", "O", "O", "O", "O", "O", "O", "In", "In", "In", "Rh", "Rh", "Rh", "Rh", "Rh", "Rh", "Rh", "Rh", "Rh", "Rh", "Rh", "Rh", "Rh", "Rh", "Rh", "Rh", "Rh", "Rh", "Rh", "Rh", "Rh", "Rh", "Rh", "Rh", "Rh", "Rh", "Rh", "Rh", "Rh", "Rh", "Rh", "Rh", "Rh", "Rh", "Rh", "Rh", "Rh", "Rh", "Rh", "Rh", "Rh", "Rh", "Rh", "Rh", "Rh", "Rh", "Rh", "Rh", "Rh", "Rh", "Rh", "Rh", "Rh", "Rh", "Rh", "Rh", "Rh", "Rh", "Rh", "Rh", "Rh", "Rh", "Rh", "Rh"], "positions_angstrom": [[3.535, 3.73, 5.789], [3.535, 9.665, 5.789], [3.535, 15.599, 5.789], [3.12, 2.696, 7.614], [3.12, 8.63, 7.614], [3.12, 14.564, 7.614], [2.039, 4.928, 6.156], [2.039, 10.862, 6.156], [2.039, 16.796, 6.156], [2.913, 0.349, 7.884], [2.913, 6.284, 7.884], [2.913, 12.218, 7.884], [0.484, 3.444, 7.538], [0.484, 9.379, 7.538], [0.484, 15.313, 7.538], [5.253, 2.926, 5.5], [5.253, 8.86, 5.5], [5.253, 14.795, 5.5], [5.035, 5.474, 7.747], [5.035, 11.408, 7.747], [5.035, 17.343, 7.747], [1.74, 4.758, 9.297], [1.74, 10.692, 9.297], [1.74, 16.626, 9.297], [1.119, 1.79, 9.297], [1.119, 7.725, 9.297], [1.119, 13.659, 9.297], [2.868, 2.97, 9.824], [2.836, 8.916, 9.88], [2.819, 14.82, 9.895], [0.005, -0.041, 9.759], [0.022, 5.935, 9.762], [0.021, 11.873, 9.784], [3.974, 1.148, 10.187], [3.975, 7.108, 10.304], [3.962, 13.01, 10.341], [4.555, 4.206, 10.378], [4.551, 10.13, 10.499], [4.531, 16.039, 10.454], [3.093, 5.466, 11.99], [3.094, 11.418, 12.012], [3.02, 17.395, 11.935], [5.706, 2.649, 11.742], [5.627, 8.489, 11.922], [5.601, 14.569, 12.005], [2.187, 3.289, 11.833], [2.072, 9.319, 11.858], [2.056, 15.212, 11.856], [0.719, 0.264, 11.818], [0.759, 6.124, 11.845], [0.83, 12.21, 11.794], [4.616, 4.056, 13.503], [4.705, 9.952, 13.541], [4.45, 16.177, 13.531], [4.246, 1.304, 13.214], [4.27, 6.956, 13.536], [4.399, 13.089, 13.657], [5.904, 17.743, 13.791], [6.024, 5.682, 13.828], [5.954, 11.627, 13.661], [4.936, 18.701, 15.963], [3.886, 33.909, 15.528], [4.68, 22.191, 15.708], [3.402, 20.324, 14.553], [8.024, 18.292, 15.691], [6.644, 33.85, 15.74], [5.096, 27.206, 15.574], [3.832, 24.854, 15.529], [7.884, 22.741, 15.672], [6.76, 20.489, 15.718], [5.164, 31.568, 15.592], [3.667, 29.418, 15.819], [8.09, 27.134, 15.701], [6.632, 25.062, 15.813], [8.044, 31.689, 15.737], [6.786, 29.39, 15.95], [6.665, 18.914, 17.896], [5.166, 34.56, 17.849], [6.549, 23.387, 17.86], [5.214, 21.09, 17.893], [3.603, 18.933, 17.996], [8.085, 34.454, 17.818], [6.615, 27.769, 17.889], [5.117, 25.626, 17.823], [3.801, 23.347, 17.836], [8.057, 21.188, 17.875], [6.533, 32.273, 17.831], [5.175, 30.04, 17.901], [3.736, 27.846, 17.873], [8.136, 25.563, 17.871], [3.814, 32.309, 17.833], [8.086, 30.122, 17.984], [8.034, 19.601, 20.028], [6.604, 17.376, 20.028], [8.034, 24.052, 20.028], [6.604, 21.827, 20.028], [5.175, 19.601, 20.028], [3.746, 17.376, 20.028], [8.034, 28.503, 20.028], [6.604, 26.277, 20.028], [5.175, 24.052, 20.028], [3.746, 21.827, 20.028], [8.034, 32.953, 20.028], [6.604, 30.728, 20.028], [5.175, 28.503, 20.028], [3.746, 26.277, 20.028], [5.175, 32.953, 20.028], [3.746, 30.728, 20.028], [5.175, 18.118, 22.215], [3.746, 33.695, 22.215], [5.175, 22.568, 22.215], [3.746, 20.343, 22.215], [8.034, 18.118, 22.215], [6.604, 33.695, 22.215], [5.175, 27.019, 22.215], [3.746, 24.794, 22.215], [8.034, 22.568, 22.215], [6.604, 20.343, 22.215], [5.175, 31.47, 22.215], [3.746, 29.245, 22.215], [8.034, 27.019, 22.215], [6.604, 24.794, 22.215], [8.034, 31.47, 22.215], [6.604, 29.245, 22.215]]}, "structure_relaxed_by_DFT": {"cell_angstrom": [[5.718, 0.0, 0.0], [0.0, 17.803, 0.0], [0.0, 0.0, 27.715]], "elements": ["In", "In", "In", "O", "O", "O", "O", "O", "O", "La", "La", "La", "La", "La", "La", "O", "O", "O", "O", "O", "O", "O", "O", "O", "O", "O", "O", "In", "In", "In", "In", "In", "In", "O", "O", "O", "O", "O", "O", "La", "La", "La", "La", "La", "La", "O", "O", "O", "O", "O", "O", "O", "O", "O", "O", "O", "O", "In", "In", "In", "Rh", "Rh", "Rh", "Rh", "Rh", "Rh", "Rh", "Rh", "Rh", "Rh", "Rh", "Rh", "Rh", "Rh", "Rh", "Rh", "Rh", "Rh", "Rh", "Rh", "Rh", "Rh", "Rh", "Rh", "Rh", "Rh", "Rh", "Rh", "Rh", "Rh", "Rh", "Rh", "Rh", "Rh", "Rh", "Rh", "Rh", "Rh", "Rh", "Rh", "Rh", "Rh", "Rh", "Rh", "Rh", "Rh", "Rh", "Rh", "Rh", "Rh", "Rh", "Rh", "Rh", "Rh", "Rh", "Rh", "Rh", "Rh", "Rh", "Rh", "Rh", "Rh", "Rh", "Rh"], "positions_angstrom": [[3.535, 3.73, 5.789], [3.535, 9.665, 5.789], [3.535, 15.599, 5.789], [3.12, 2.696, 7.614], [3.12, 8.63, 7.614], [3.12, 14.564, 7.614], [2.039, 4.928, 6.156], [2.039, 10.862, 6.156], [2.039, 16.796, 6.156], [2.913, 0.349, 7.884], [2.913, 6.284, 7.884], [2.913, 12.218, 7.884], [0.484, 3.444, 7.538], [0.484, 9.379, 7.538], [0.484, 15.313, 7.538], [5.253, 2.926, 5.5], [5.253, 8.86, 5.5], [5.253, 14.795, 5.5], [5.035, 5.474, 7.747], [5.035, 11.408, 7.747], [5.035, 17.343, 7.747], [1.74, 4.758, 9.297], [1.74, 10.692, 9.297], [1.74, 16.626, 9.297], [1.119, 1.79, 9.297], [1.119, 7.725, 9.297], [1.119, 13.659, 9.297], [2.874, 2.97, 9.812], [2.836, 8.917, 9.86], [2.817, 14.813, 9.879], [0.004, -0.04, 9.744], [0.023, 5.934, 9.746], [0.014, 11.876, 9.771], [3.976, 1.15, 10.159], [3.98, 7.115, 10.301], [3.965, 13.023, 10.371], [4.55, 4.214, 10.354], [4.541, 10.137, 10.472], [4.534, 16.027, 10.439], [3.082, 5.488, 11.96], [3.062, 11.405, 11.981], [2.996, 17.403, 11.86], [5.72, 2.68, 11.7], [5.616, 8.48, 11.875], [5.584, 14.57, 11.988], [2.206, 3.282, 11.838], [2.046, 9.323, 11.832], [2.0, 15.208, 11.823], [0.726, 0.272, 11.784], [0.757, 6.11, 11.831], [0.781, 12.228, 11.786], [4.618, 4.079, 13.465], [4.663, 9.927, 13.476], [4.394, 16.159, 13.483], [4.252, 1.299, 13.081], [4.265, 6.966, 13.504], [4.268, 12.91, 13.853], [5.844, 17.722, 13.731], [6.012, 5.704, 13.833], [5.946, 11.553, 13.623], [5.028, 18.766, 15.902], [3.885, 33.959, 15.525], [4.603, 22.152, 15.629], [3.414, 20.276, 14.42], [8.045, 18.383, 15.696], [6.698, 33.96, 15.7], [5.114, 27.27, 15.535], [3.904, 24.9, 15.513], [7.861, 22.865, 15.673], [6.827, 20.596, 15.668], [5.317, 31.672, 15.6], [3.753, 29.557, 15.694], [8.177, 27.223, 15.676], [6.676, 25.166, 15.764], [8.055, 31.774, 15.706], [6.852, 29.451, 15.876], [6.718, 19.024, 17.864], [5.214, 34.66, 17.806], [6.612, 23.497, 17.837], [5.265, 21.206, 17.849], [3.689, 19.03, 17.938], [8.138, 34.569, 17.793], [6.664, 27.874, 17.837], [5.185, 25.716, 17.792], [3.849, 23.448, 17.783], [8.123, 21.282, 17.834], [6.605, 32.379, 17.789], [5.241, 30.15, 17.856], [3.812, 27.959, 17.808], [8.192, 25.675, 17.819], [3.846, 32.403, 17.803], [8.148, 30.207, 17.907], [8.092, 19.701, 19.966], [6.662, 17.476, 19.966], [8.092, 24.152, 19.966], [6.662, 21.927, 19.966], [5.233, 19.701, 19.966], [3.804, 17.476, 19.966], [8.092, 28.603, 19.966], [6.662, 26.378, 19.966], [5.233, 24.152, 19.966], [3.804, 21.927, 19.966], [8.092, 33.054, 19.966], [6.662, 30.828, 19.966], [5.233, 28.603, 19.966], [3.804, 26.378, 19.966], [5.233, 33.054, 19.966], [3.804, 30.828, 19.966], [5.233, 18.218, 22.153], [3.804, 33.795, 22.153], [5.233, 22.669, 22.153], [3.804, 20.443, 22.153], [8.092, 18.218, 22.153], [6.662, 33.795, 22.153], [5.233, 27.119, 22.153], [3.804, 24.894, 22.153], [8.092, 22.669, 22.153], [6.662, 20.443, 22.153], [5.233, 31.57, 22.153], [3.804, 29.345, 22.153], [8.092, 27.119, 22.153], [6.662, 24.894, 22.153], [8.092, 31.57, 22.153], [6.662, 29.345, 22.153]]}, "notes_on_the_results": {"warnings": ["The first layer has been pulled out of shape. For 1 of its 16 Rh, the nearest atom of the film's other layers is 3.70 Å away, against 2.64 Å as it was laid. Parting the film just behind that layer wasn't calculated.", "The film wasn't laid on the reconstruction whose surface energy is given, but on a costlier one. On the lower one its height, its structure and any barrier could differ a good deal."], "why_null": "Values of work_of_adhesion_J_per_m2, work_to_part_J_per_m2, work_to_part_before_sides_relax_J_per_m2, work_to_part_by_PET_MAD_J_per_m2, given_back_as_sides_relax_J_per_m2 and contact_angle_degrees that aren't known to be sound are left out."}, "run_times": ["search of a film's placings with PET-MAD (124 atoms): 135 s on 16 vCPUs (AMD EPYC).", "r²SCAN+rVV10 relaxation of a slab, 5 runs (60 to 124 atoms): 68 to 1,344 s each on 16 vCPUs (AMD EPYC).", "r²SCAN+rVV10 levels of a slab (124 atoms): 188 s on 16 vCPUs (Intel Xeon)."]}